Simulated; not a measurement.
{"formula": "MoO3", "space_group": "Pna2_1", "property": "thermal expansion", "method": {"name": "the quasi-harmonic approximation to first order (Grüneisen's relation), by finite displacements in r²SCAN", "program": "The DFT code for the forces and stresses, with our own scripts for the phonons and their sums", "known_error": "In our test of r²SCAN on 31 insulators without moments, mostly simple and all bonded in three dimensions, which left out unsettled results, the mean coefficient near 300 K was typically 9% from the measured one, and nine in ten were within 20%."}, "notes": ["Wavevectors q are in the reciprocal axes of the conventional cell.", "The remaining notes are on the crystal's structure and ground state.", "The gap in r²SCAN is typically 20 to 30% too narrow, by our tests."], "caution": "Some of these results are doubtful; see the notes after them.", "structure": {"cell": {"a": 5.587, "b": 5.423, "c": 7.164}, "sites": [["Mo", "4a", 0.0834, 0.006, 0], ["O", "4a", 0.0083, 0.9309, 0.2479], ["O", "4a", 0.1987, 0.2867, 0.4594], ["O", "4a", 0.2512, 0.7711, 0.5362]], "relaxed_in": "r²SCAN", "starting_structure": "a calculated one from the Alexandria database"}, "values": {"mean_linear_expansion_at_300_K_1e-6_per_K": null}, "ground_state": {"method": "r²SCAN", "program": "dft", "energy_above_hull_meV_per_atom": 0, "magnetic_order": "none"}, "notes_on_the_results": {"notes": ["The expansion isn't settled, since its modes vary too much over the zone: a set of wavevectors and a finer one give mean linear coefficients of 15.6 and 14.4 × 10⁻⁶/K, and differ by up to 4.5 along an axis. The numbers that follow may be far off, and aren't counted as results. The phonons are frozen waves at one special wavevector, in a supercell of 64 atoms, with the crystal pulled and pushed by up to 0.8%. As a check, a set that samples the zone more coarsely (4 special wavevectors, in supercells of up to 32 atoms) gives a mean coefficient of 15.6 × 10⁻⁶/K and a mean Grüneisen parameter of 0.67, both at 300 K. Along an axis the two sets' coefficients differ by up to 4.5 × 10⁻⁶/K. Both sets were chosen from the lattice alone, since none of the learned potentials could guide the choice.", "At 300 K the mean linear coefficient is 14.4 × 10⁻⁶/K: 16.8 along a, 24.1 along b and 2.4 along c. The mean coefficient is 8.8 at 100 K, 13.1 at 200 K, 15.0 at 400 K, 15.2 at 500 K and 15.5 at 700 K. By 1000 K its length along an axis has changed by over 1.7%, beyond which this first-order theory isn't trusted. At face value, and if the crystal stays solid, it gives 15.6 at 1000 K, 15.7 at 1300 K and an average of 15.3 from 300 to 1000 K, which isn't counted as a result. The modes and the stiffness are kept as at 0 K, so above 300 K a real crystal's coefficient usually rises further than these do.", "At 300 K the coefficient is the mean Grüneisen parameter, 0.61, times the heat capacity, 2.20 J/(K cm³), over three times the bulk modulus, 31.2 GPa by Reuss's bound, all at the volume that zero-point motion gives at 0 K. The first two multiply to the thermal pressure coefficient, by which the pressure rises at fixed volume: 1.35 MPa/K. The full quasi-harmonic approximation, which lets the crystal soften as it swells and here, as a simplification, takes each frequency as a straight line in the strain, gives 14.6 × 10⁻⁶/K, and in insulators tends to overshoot.", "The lowest third of the modes, at 155 cm⁻¹ on average and with 57% of their kinetic energy on O, have a Grüneisen parameter of 1.05, and add 10.8 × 10⁻⁶/K to the mean coefficient. For the middle third (325 cm⁻¹, 83% on O) those are 0.32 and 2.8, and for the highest (742 cm⁻¹, 85% on O) 0.19 and 0.8. In the coarser set of wavevectors the parameters differ from these by up to 0.09, and the frequencies by up to 3%. Modes with a negative Grüneisen parameter cancel 2% of what the rest adds. In the coarser set that share is 3%.", "If the cell were held, the thermal pressure would grow by 1.53 along a, 1.44 along b and 0.69 along c, in MPa/K. The compliances that turn that into strain, at the volume of 0 K, are S₁₁ = 12.8, S₂₂ = 17.9, S₃₃ = 6.26, S₁₂ = −1.21, S₁₃ = −1.49 and S₂₃ = 0.25 per TPa.", "Zero-point motion changes the static crystal's volume by +0.67%, and warming to 300 K by a further +0.87%, which makes 13.77 Å³ per atom. That takes the bulk modulus from the static crystal's 31.5 GPa to 31.3. The heat capacity at 300 K is 18.1 J/(K·mol of atoms) at constant volume, and 18.2 at constant pressure.", "The calculated modes' frequencies follow, in cm⁻¹ at the volume of 0 K, with each one's Grüneisen parameter under an even pressure in brackets. At q = (1/4, 1/4, 1/4): 68 (0.46), 90 (1.10), 100 (0.49), 106 (1.75), 116 (1.90), 119 (1.64), 132 (1.70), 143 (1.08), 148 (1.05), 169 (0.52), 181 (1.01), 200 (0.46), 210 (1.31), 221 (0.75), 231 (0.63), 237 (0.86), 246 (0.51), 253 (0.26), 266 (0.33), 281 (1.00), 291 (0.53), 298 (0.47), 306 (0.37), 327 (0.30), 341 (−0.22), 349 (0.00), 353 (0.27), 361 (0.25), 368 (0.15), 383 (0.15), 388 (0.28), 392 (0.32), 398 (0.48), 417 (0.37), 442 (0.44), 462 (0.32), 582 (0.38), 639 (0.15), 748 (0.04), 775 (−0.07), 815 (−0.21), 837 (−0.19), 877 (−0.12), 885 (−0.11), 981 (0.01), 990 (0.03), 1009 (0.05), 1016 (0.04).", "In DFT the crystal has no imaginary mode at the wavevectors that were calculated for these numbers, at the volume that it has at rest. But in the learned potentials PET-OMAD, PET-MAD and PET-OMat, which relax the structure in place of DFT, the crystal has imaginary modes of 53i, 48i and 49i cm⁻¹ at rest or under a slight strain. None of the distortions that DFT tried, which a separate search in learned potentials chose and which were frozen in with nothing relaxed, lowers its energy by as much as 0.3 meV per atom. If it has a very soft mode after all, so few wavevectors miss what that adds. Left out are defects, melting and other changes of phase, and any anharmonicity beyond the modes' shift with strain.", "A separate calculation of its harmonic spectrum, by frozen waves, found no imaginary mode at its own wavevectors."]}, "run_times": {"this_property": ["The learned potential PET-OMAD, relaxation, and quasi-harmonic phonons in supercells (16-atom unit cell): 2.6 min on 4 vCPUs (Intel Xeon).", "The learned potential PET-MAD, relaxation, and quasi-harmonic phonons in supercells (16-atom unit cell): 3.5 min on 4 vCPUs (Intel Xeon).", "The learned potential PET-OMat, relaxation, and quasi-harmonic phonons in supercells (16-atom unit cell): 2.7 min on 4 vCPUs (Intel Xeon).", "The learned potential PET-MAD, search for soft phonons and shears in small supercells, with nothing relaxed (16-atom unit cell, 8 irreducible q-points): 50 s on 4 vCPUs (Intel Xeon).", "The learned potential PET-OMat, search for soft phonons and shears in small supercells, with nothing relaxed (16-atom unit cell, 8 irreducible q-points): 36 s on 4 vCPUs (Intel Xeon).", "r²SCAN single point, 39 runs (16 atoms): from 11 s to 20 s (both of those: 96 k-points) on 4 vCPUs (AMD EPYC), summing to 9.4 min.", "r²SCAN single point, 581 runs: from 11 s (32 atoms, 100 k-points) to 61 s (64 atoms, 32 k-points) on 16 vCPUs (AMD EPYC), summing to 4.9 h.", "Together these used 79 vCPU-hours."]}}